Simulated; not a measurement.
{"formula": "Cs2LaBiSe4", "space_group": "P2/m", "property": "band gap", "method": {"name": "HSE06, without phonons or spin–orbit coupling, but for the values that name the coupling", "program": "dft", "known_error": "In our tests on 56 compounds of Tl, Pb or Bi, HSE06 without spin–orbit coupling missed the measured gap by 0.5 eV on average, and was usually too wide."}, "notes": ["The change that spin–orbit coupling makes to the gap is from HSE06 made self-consistent with it.", "In our tests on 16 gaps under 4 eV, HSE06 with the coupling was 0.2 eV narrower than measured on average, and it can be 1 eV narrower in an ionic crystal.", "Coordinates of k are in the reciprocal axes of the conventional cell."], "values": {"band_gap_eV": 2.3, "gap_type": "indirect", "valence_top_at": "zone-boundary point k = (0, 0.5, 0.5)", "conduction_bottom_at": "zone-boundary point k = (0, 0, 0.5)", "least_direct_gap_eV": 2.58, "least_direct_gap_at": "zone-boundary point k = (0.5, 0, 0)", "band_gap_with_spin_orbit_eV": 1.82, "least_direct_gap_with_spin_orbit_eV": 2.04}, "structure": {"cell": {"a": 7.588, "b": 4.385, "c": 8.707, "beta": 106.9}, "sites": [["Cs", "1a", 0, 0, 0], ["Cs", "1e", 0.5, 0.5, 0], ["La", "1f", 0, 0.5, 0.5], ["Bi", "1g", 0.5, 0, 0.5], ["Se", "2m", 0.2353, 0, 0.6942], ["Se", "2n", 0.2728, 0.5, 0.3066]], "relaxed_in": "r²SCAN+rVV10", "starting_structure": "a calculated one from the Alexandria database"}, "ground_state": {"method": "r²SCAN+rVV10", "program": "dft", "energy_above_hull_meV_per_atom": 3, "band_gap_eV": 2.02, "band_gap_with_spin_orbit_eV": 1.57, "magnetic_order": "none"}, "run_times": {"this_property": ["HSE06 single point with band energies, 2 runs (8 atoms): 15 s (18 k-points, bands at 2 k-points) and 28 s (48 k-points, bands at 5 k-points) on 16 vCPUs (Intel Xeon).", "HSE06+SOC single point with band energies (8 atoms, 18 k-points, bands at 2 k-points): 1.9 min on 16 vCPUs (Intel Xeon).", "Together these used 42 vCPU-minutes."]}}